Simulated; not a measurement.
{"formula": "Cu2MnAl", "space_group": "Fm-3m", "property": "relaxed structure and ground state", "method": {"name": "LDA", "program": "dft", "in_general": "The crystal is relaxed with density functional theory in a plane-wave PAW code, using LDA, the local density approximation, with spin. DFT starts from a learned potential's guess (PET-MAD or PET-OMat) where that lies near the starting structure, and from the starting structure too where the guess goes far. A few collinear magnetic orders are tried wherever a moment survives, and the relaxation keeps the starting symmetry unless such an order lowers it. All this is at 0 K, for perfectly ordered crystals, without zero-point energy, spin–orbit coupling, a Hubbard U or long-range dispersion forces.", "caveats": ["Its PAW files were made for PBE, and in tests two programs' LDA formation energies typically differed by 0.01 eV per atom, and by 0.02 in oxides."]}, "values": {"volume_Å3_per_atom": 11.96, "density_g_per_cm3": 7.26, "formation_energy_eV_per_atom": -0.024, "band_gap_eV": 0.0, "magnetic_order": "ferromagnetic", "net_spin_moment_μB_per_formula_unit": 3.26, "largest_atomic_spin_moment_μB": 3.03}, "structure": {"cell": {"a": 5.762}, "sites": [["Cu", "8c", 0.25, 0.25, 0.25], ["Mn", "4a", 0, 0, 0], ["Al", "4b", 0.5, 0.5, 0.5]], "relaxed_in": "LDA", "starting_structure": "a measured one from the Crystallography Open Database", "before_relaxation": {"space_group": "Fm-3m", "cell": {"a": 5.95}, "sites": [["Cu", "8c", 0.25, 0.25, 0.25], ["Mn", "4a", 0, 0, 0], ["Al", "4b", 0.5, 0.5, 0.5]]}}, "measured": ["Measured at an unlisted temperature: a = 5.950 Å (Wyckoff, The Structure of Crystals, second edition, 1931; COD 5910083). Cells that old were often given in kX units, and so may be 0.2% too short. The relaxed volume is 9.2% smaller."], "notes_on_the_results": {"notes": ["Relaxed Cu₂MnAl: space group Fm-3m, 4 atoms in the primitive cell, 11.96 Å³ per atom, 7.26 g/cm³", "Neighbours: Cu has 4 Mn at 2.50 Å, 4 Al at 2.50 Å and 6 Cu at 2.88 Å. Mn has 8 Cu at 2.50 Å and 6 Al at 2.88 Å. Al has 8 Cu at 2.50 Å and 6 Mn at 2.88 Å.", "Formation energy: −0.024 eV per atom, from fcc Cu (space group Fm-3m), α-Mn (space group I-43m) and fcc Al (space group Fm-3m).", "Magnetism: ferromagnetic, with a net moment of 3.26 μB per formula unit (μ₀M = 0.794 T). The moments within atomic spheres, whose radii are about 0.4 of each atom's shortest bond and so grow with it, are Cu 0.06, Mn 3.03, Al −0.04 μB.", "This is the lowest state found from five collinear starts. On the structure relaxed from parallel spins, rougher runs with fewer k-points give the states these energies in meV per Mn, by the share of Mn–Mn pairs that are opposed: parallel, 0; 1/3 at 4.07 Å and 1/3 at 5.76 Å, +62; 2/3 at 4.07 Å and none at 5.76 Å, +142; half at 4.07 Å and all at 5.76 Å, +194. With each relaxed and with the full k-points, the best other state of short period lies 114 meV per Mn higher. An order that turns over less often, as with two layers up and two down, or unevenly, as with one spin in four, lies closer to parallel spins, at +62 meV per Mn in the rougher runs, but isn't counted as the best other state. The list leaves out further states, from +214 up.", "Band gap (LDA): none, so it is a metal. The density of states at the Fermi level, averaged over about 0.1 eV, is 0.37 per eV per atom. Its spin polarisation is 5%, in favour of the minority spin."]}, "run_times": {"this_calculation": ["LDA single point, 8 runs (spin-polarised): from 3 s (4 atoms, 6×6×6 k-mesh) to 12 s (16 atoms, 216 k-points, light settings) on 4 vCPUs (AMD EPYC), summing to 53 s.", "LDA relaxation, 3 runs (spin-polarised): from 4 s (4 atoms, 9×9×9 k-mesh, 5 steps) to 10 s (8 atoms, 392 k-points, 6 steps) on 4 vCPUs (AMD EPYC), summing to 24 s.", "LDA single point with band energies (4 atoms, 16×16×16 k-mesh, bands at 145 k-points, spin-polarised): 6 s on 4 vCPUs (AMD EPYC).", "Together these used 5.5 vCPU-minutes."]}}